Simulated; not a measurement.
{"formula": "Ni2ZrAl", "space_group": "Fm-3m", "property": "surface energy and work function", "of": {"face": "(1 1 0)", "termination": "Ni2ZrAl, with Ni2ZrAl at 2.15 Å beneath it as cut"}, "method": {"name": "r²SCAN on a slab", "program": "dft", "known_error": "In our r²SCAN tests, work functions were 0.2 eV too low on average and up to 0.7 (37 faces of 16 crystals), and five elements' mean surface energies within 21% of measurement; compounds' are untested."}, "notes": ["The slab has no spin, so any moment that Ni would take up at the face is left out.", "The surface stress is rough: in our test on one face of a metal, it went from 0.8 to 1.9 N/m with the mesh and the thickness.", "The cut breaks 15.3 Ni–Al (2.63 Å), 15.3 Ni–Ni (3.04 Å), 15.3 Ni–Zr (2.63 Å) and 15.3 Zr–Al (3.04 Å) bonds per nm², for the two new faces together.", "The slab is bare and stoichiometric. A learned potential (PET-OMat) chose its cut and starting positions, from which r²SCAN relaxed it. A reconstruction may have been missed, and no other thickness was tried.", "The remaining notes are on the crystal's structure and ground state.", "A real form can lie above another if it is made at high pressure or temperature. DFT can also misrank two forms, as r²SCAN puts rutile above anatase, and hcp Co above bcc."], "caution": "The crystal's structure or ground state is in some doubt; see the notes after the results.", "values": {"surface_energy_J_per_m2": 1.76, "work_function_eV": 3.86, "tensile_surface_stress_averaged_over_directions_N_per_m": 3.7, "outer_atoms_move_out_from_slab_middle_A": {"Ni": -0.15, "Zr": 0.16, "Al": -0.06}}, "structure": {"cell": {"a": 6.083}, "sites": [["Ni", "8c", 0.25, 0.25, 0.25], ["Zr", "4a", 0, 0, 0], ["Al", "4b", 0.5, 0.5, 0.5]], "relaxed_in": "r²SCAN", "starting_structure": "a calculated one from the Materials Project", "slab": {"atoms": 28, "thickness_A": 15.1, "surface_cell": {"a": 4.3, "b": 6.08, "gamma": 90.0}}}, "ground_state": {"method": "r²SCAN", "program": "dft", "energy_above_hull_meV_per_atom": 31, "magnetic_order": "none"}, "notes_on_the_results": {"notes": ["The remaining notes are on the crystal's structure and ground state.", "The crystal lies 31 meV per atom above another structure of this formula, one from OQMD in space group P6_3/mmc."]}, "run_times": {"this_property": ["The learned potential PET-OMat, first guess at the structure, which DFT may not use (4 atoms): 14 s on 4 vCPUs (AMD EPYC).", "The learned potential PET-OMat, screening and relaxations of candidate slabs, 3 runs (at most 112 atoms): from 24 s (1 face) to 83 s (8 faces) on 16 vCPUs (Intel Xeon), summing to 2.3 min.", "r²SCAN relaxation in a fixed cell, 4 runs (cell with vacuum): from 13 s (16 atoms, 81 k-points, 5 steps) to 43 s (40 atoms, 36 k-points, 4 steps) on 16 vCPUs (AMD EPYC), summing to 1.7 min.", "r²SCAN single point, 3 runs (cell with vacuum): from 18 s (20 atoms, 169 k-points) to 53 s (40 atoms, 81 k-points) on 16 vCPUs (AMD EPYC), summing to 97 s.", "r²SCAN single point, 5 runs: from 23 s (4 atoms, 3,211 k-points) to 56 s (4 atoms, 3,627 k-points) on 4 vCPUs (AMD EPYC), summing to 3.1 min.", "Together these used 1.7 vCPU-hours.", "These runs were for 4 cuts of its faces together."]}}